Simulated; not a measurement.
{"formula": "SrMg2Sb2", "space_group": "P-3m1", "property": "quasiparticle band gap", "method": {"name": "G₀W₀ from r²SCAN, without phonons or spin–orbit coupling, but for the values that name the coupling", "program": "dft", "known_error": "In our tests on 16 semiconductors with heavy atoms, none an oxide, G₀W₀ from r²SCAN missed the measured band gap by 0.2 eV on average without spin–orbit coupling, and by 0.13 with it."}, "notes": ["For the gap with spin–orbit coupling, each band edge is moved as the coupling moves it in r²SCAN.", "The DFT code gives the quasiparticle levels, and our own scripts extrapolate them in plane waves and k-points and interpolate them onto a denser mesh of k-points."], "values": {"band_gap_eV": 1.95, "gap_type": "indirect", "valence_top_at": "Γ", "conduction_bottom_at": "M", "least_direct_gap_eV": 2.67, "least_direct_gap_at": "Γ", "numerical_error_eV": 0.08, "quasiparticle_weight_at_valence_top": 0.78, "quasiparticle_weight_at_conduction_bottom": 0.79, "gap_between_the_same_states_in_r²SCAN_eV": 1.35, "gap_between_the_same_states_with_bare_exchange_eV": 5.8, "band_gap_with_spin_orbit_eV": 1.74, "least_direct_gap_with_spin_orbit_eV": 2.47}, "structure": {"cell": {"a": 4.708, "c": 7.821}, "sites": [["Sr", "1a", 0, 0, 0], ["Mg", "2d", "1/3", "2/3", 0.3723], ["Sb", "2d", "1/3", "2/3", 0.7429]], "relaxed_in": "r²SCAN+rVV10", "starting_structure": "a measured one from the Crystallography Open Database"}, "ground_state": {"method": "r²SCAN+rVV10", "program": "dft", "energy_above_hull_meV_per_atom": 0, "band_gap_eV": 1.31, "band_gap_with_spin_orbit_eV": 1.1, "magnetic_order": "none"}, "notes_on_the_results": {"notes": ["G₀W₀ starts from r²SCAN without rVV10, whose gap on this structure is 1.35 eV.", "On 108 k-points, with the screening and the empty bands cut off at 100 eV, G₀W₀'s gap is an unconverged 1.77 eV. Extrapolating the mesh, from 64 and 108 points, changes that by +0.05 eV. Extrapolating the basis, by runs with harder PAW files and cutoffs of up to 260 eV on a coarser mesh, and by a remainder that is fitted to higher cutoffs in small cells, changes it by +0.14 eV. The numerical error is about ±0.08 eV, mostly from the basis."]}, "run_times": {"this_property": ["G₀W₀@r²SCAN quasiparticle energies with their ground state, 5 runs (5 atoms): from 6 s (4 k-points, 371 bands, 100 eV screening cutoff) to 30 s (4 k-points, 1,465 bands, 260 eV screening cutoff) on 4 vCPUs (Intel Xeon), summing to 90 s.", "G₀W₀@r²SCAN quasiparticle energies with their ground state (5 atoms, 108 k-points, 371 bands, 100 eV screening cutoff): 24 s on 16 vCPUs (Intel Xeon).", "r²SCAN+rVV10 single point with band energies (5 atoms, 75 k-points, bands at 25 k-points): 6 s on 4 vCPUs (Intel Xeon).", "r²SCAN single point, 2 runs (5 atoms): 5 s (75 k-points) and 7 s (288 k-points) on 4 vCPUs (AMD EPYC).", "r²SCAN single point with band energies, 2 runs (5 atoms, 75 k-points): 6 s (bands at 22 k-points) and 9 s (bands at 68 k-points) on 4 vCPUs (AMD EPYC).", "r²SCAN+SOC single point with band energies (5 atoms, 75 k-points, with a search for the band edges over many further k-points): 10 s on 16 vCPUs (Intel Xeon).", "Together these used 17 vCPU-minutes."]}}